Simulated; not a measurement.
{"formula": "K2S3O6", "space_group": "Pnma", "property": "large polarons", "method": {"name": "r²SCAN, by Fröhlich's model and Feynman's solution of it, from the band masses, the Born charges and the vibrations at Γ", "program": "dft", "known_error": "In our tests on six simple semiconductors and halides, the electrons' coupling lay within 20% of the value that follows from measurements in five (listed by Devreese, arXiv:cond-mat/0004497) and was half of it in CuCl (whose measured phonon we took from memory), and holes, edges of d or f bands and compounds of Pb, Bi or Po weren't tested."}, "notes": ["Masses are in electron masses, at the polar phonons' energy from each band edge, and α is the Fröhlich coupling. The model leaves out short-range forces, which can trap a carrier whatever its α.", "The remaining notes are on the crystal's structure and ground state.", "The gap in r²SCAN is typically 20 to 30% too narrow, by our tests."], "caution": "Some of these results are doubtful; see the notes after them.", "values": {"electron_frohlich_coupling": 11.5, "electron_polaron_binding_meV": null, "electron_polaron_mass_m_e": null, "hole_frohlich_coupling": 13.4, "hole_polaron_binding_meV": null, "hole_polaron_mass_m_e": null, "mean_longitudinal_polar_phonon_meV": 30}, "structure": {"cell": {"a": 9.819, "b": 5.726, "c": 13.688}, "sites": [["K", "4c", 0.1322, 0.25, 0.0906], ["K", "4c", 0.1766, 0.25, 0.7607], ["S", "4c", 0.0313, 0.25, 0.3216], ["S", "4c", 0.0929, 0.25, 0.4699], ["S", "4c", 0.3053, 0.25, 0.4697], ["O", "4c", 0.3255, 0.25, 0.5757], ["O", "4c", 0.3838, 0.25, 0.1651], ["O", "8d", 0.0828, 0.0375, 0.2761], ["O", "8d", 0.1445, 0.5381, 0.9227]], "relaxed_in": "r²SCAN", "starting_structure": "a measured one from the Crystallography Open Database"}, "ground_state": {"method": "r²SCAN", "program": "dft", "energy_above_hull_meV_per_atom": 41, "magnetic_order": "none"}, "notes_on_the_results": {"notes": ["ε∞ is 2.42 and ε₀ is 5.56, and 1/ε∞ − 1/ε₀, as a mean over directions, is 0.233. The longitudinal polar modes that screen most lie between 11 and 128 meV. One mean stands for them only roughly.", "Electrons, at Γ: the conductivity mass is 4.6, and α uses ⟨√m⟩² = 4.6. Summed over the polar modes, α is 11.51, and with a mean phonon of 30 meV the length √(ħ/2mω) is 5.2 Å. The polaron is bound by 512 meV, and its mass is 1400. With the band's anisotropy, the coupling adds to the polaron's mass, to first order, as α = 14.00 would in a round band. By direction and band, the masses run from about 2.3 to 12 or more, so one mass stands for them only roughly. The polaron's binding and mass count as no value, since so strongly coupled a carrier may well trap itself and hop, which a large polaron's model doesn't describe.", "Holes, at Γ: the conductivity mass is 5.5, and α uses ⟨√m⟩² = 6.4. Summed over the polar modes, α is 13.37, and with a mean phonon of 31 meV the length √(ħ/2mω) is 4.4 Å. The polaron is bound by 666 meV, and its mass is 4400. With the band's anisotropy, the coupling adds to the polaron's mass, to first order, as α = 19.24 would in a round band. By direction and band, the masses run from about 2.1 to 23 or more, so one mass stands for them only roughly. The polaron's binding and mass count as no value, since so strongly coupled a carrier may well trap itself and hop, which a large polaron's model doesn't describe.", "Each band within 0.12 eV of an edge is calculated out to 0.4 Å⁻¹ from it, and interpolated smoothly between the calculated directions. The conductivity mass is from the carriers' mean squared speed in those bands, by Boltzmann's weights. Their kT is set to two fifths of the phonons' energy, so that a parabolic band's current would be carried at that energy.", "For the coupling and the range of masses, a band is taken as a parabola in each direction, which understates α and the polaron's mass where it flattens further out. Where it doesn't reach the phonons' energy, the parabola is fitted where it comes nearest to that, and is rough. In the coupling, a split-off band counts by its Boltzmann factor at 300 K, or is left out if it's over 0.04 eV away and flat in some direction. A polaron's mass is the conductivity mass times the factor that Feynman's whole solution gives for the ellipsoid that best fits its band.", "The lowest vibration at Γ, at 23 cm⁻¹, is too near zero to tell whether the crystal would distort.", "The remaining notes are on the crystal's structure and ground state.", "The crystal's relaxation moved far from the starting structure."]}, "run_times": {"this_property": ["r²SCAN DFPT Γ-point phonons, permittivity and Born charges with their ground state (44 atoms, 16 k-points, further k-points of its own for the field's response): 3.3 min on 16 vCPUs (Intel Xeon).", "r²SCAN single point with band energies (44 atoms, 16 k-points, bands at 56 k-points): 54 s on 16 vCPUs (Intel Xeon).", "Together these used 68 vCPU-minutes."]}}